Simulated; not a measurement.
{"formula": "Pd2RuO6", "space_group": "P4_2/mnm", "property": "magnetic ordering temperature, exchange couplings and magnons", "method": {"name": "r²SCAN linear response, with a classical Monte Carlo", "program": "The DFT code and UppASD 6.0.2"}, "notes": ["These values belong to the calculated collinear order, which may well not be the real one, and another order would have others.", "The spins are turned slightly, with all the electrons free to relax, and the energy is mapped on E = −Σ J e·e over pairs of unit vectors, so a positive J favours parallel spins.", "The model leaves out anisotropy, which can hold a collinear order against a small gain.", "The Curie–Weiss temperature is much rougher than an ordering temperature, and can have the wrong sign where couplings compete.", "A coupling's neighbours are the number of such pairs that an atom of its first site has, on average.", "An element's sites are numbered as they come in the structure.", "The remaining notes are on the crystal's structure and ground state.", "Without a U, r²SCAN can turn an insulating oxide or halide with moments into a metal.", "r²SCAN can give a metal moments that are too large, or that the real one lacks, and can choose the wrong order."], "caution": "Some of these results are doubtful; see the notes after them.", "structure": {"cell": {"a": 4.542, "c": 9.316}, "sites": [["Pd", "4e", 0, 0, 0.333], ["Ru", "2a", 0, 0, 0], ["O", "4f", 0.3022, 0.3022, 0], ["O", "8j", 0.3097, 0.3097, 0.3361]], "relaxed_in": "r²SCAN", "starting_structure": "a calculated one from the Alexandria database"}, "values": {"curie_temperature_K": null, "mean_field_temperature_K": null, "curie_weiss_temperature_K": 11, "model_keeps_the_order": false, "magnon_bandwidth_meV": null, "mean_spins_with_what_they_induce_μB": {"Ru": 1.93}, "chief_couplings": [{"pair": "Ru–Ru", "distance_Å": 4.54, "neighbours": 4, "J_meV": -1.35}, {"pair": "Ru–Ru", "distance_Å": 5.66, "neighbours": 8, "J_meV": 1.39}, {"pair": "Ru–Ru", "distance_Å": 6.42, "neighbours": 2, "J_meV": -1.5}, {"pair": "Ru–Ru", "distance_Å": 6.42, "neighbours": 2, "J_meV": 0.5}, {"pair": "Ru–Ru", "distance_Å": 8.56, "neighbours": 16, "J_meV": -0.21}, {"pair": "Ru–Ru", "distance_Å": 9.32, "neighbours": 2, "J_meV": 0.65}, {"pair": "Ru–Ru", "distance_Å": 10.7, "neighbours": 8, "J_meV": 0.38}]}, "ground_state": {"method": "r²SCAN", "program": "dft", "energy_above_hull_meV_per_atom": 7, "magnetic_order": "ferromagnetic", "kind_of_order_is_decided_in_this_method": false}, "notes_on_the_results": {"notes": ["An oxide or a halide without a gap is often a false metal, whose couplings can be far from the real crystal's.", "In this calculation it is a metal. The moment on O2 (0.12 μB) counts as induced, and not as a spin. Induced moments are by Hirshfeld's partitioning.", "All of one atom's couplings add up to: Ru +2.78 meV. The model fades them out between 12 and 24 Å, and each sum is of the faded ones, though the chief couplings are given whole. Couplings that aren't listed change these sums markedly.", "Cooled in UppASD, the model ends in a spiral with a period of about 10 Å, 4.5 meV per spin below this order. That gain is 76.3% of the cooled state's energy. In that state the Ru–Ru pairs at 4.54 Å that are parallel in this order have a mean cosine of −0.34, and the Ru–Ru pairs at 5.66 Å that are parallel in this order have a mean cosine of +0.30.", "In a classical Monte Carlo (UppASD) the cooled state orders at 32 K, against 45 K in mean field. Since that state isn't the collinear order that was calculated, neither of its temperatures is given as a value. Couplings from small turns may not hold so far from the calculated order, so they suggest only that turning some spins would lower it.", "The response is on a k-mesh of 486 points, with a smearing of 0.1 eV.", "A metal's distant couplings converge slowly. In our test on 142 metals of up to 16 atoms, by the force theorem, a k-mesh 1.5 times as fine, with the couplings faded out by 36 Å, changed the mean-field temperature by a median 1%. It changed those stiffnesses and magnon speeds that we would give as values by a median 3%, and one in ten by over 14%, and it reversed the order's stability against small turns in 9 of the metals.", "The remaining notes are on the crystal's structure and ground state.", "The magnetic order is undecided, since the lowest states are too close to rank with confidence.", "The ground state leaves out spin–orbit coupling, which is strong on Ru, and can change or remove the moments, and with them the order and any gap."]}, "run_times": {"this_property": ["r²SCAN single point (18 atoms, 72 k-points, spin-polarised, light settings): 12 s on 4 vCPUs (AMD EPYC).", "r²SCAN single point with exchange couplings (18 atoms, 486 k-points, spin-polarised): 20 min on 8 vCPUs (Intel Xeon).", "UppASD, classical Heisenberg Monte Carlo temperature scan with the model's ground state (2 spins and 588 couplings per cell, supercells of some thousands of spins): 3.8 min on 2 vCPUs (AMD EPYC).", "Together these used 2.8 vCPU-hours."]}}